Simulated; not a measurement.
{"material": "amorphous Y₀.₇Ta₀.₃O₁.₃₁N₀.₃₃ on monolayer MoS₂", "family": "amorphous insulators on monolayer channels", "design": {"channel": "MoS2", "host": "Y", "guest": "Ta", "share": 0.3, "nitrogen": 0.2}, "what": "one periodic stack of amorphous Y₀.₇Ta₀.₃O₁.₃₁N₀.₃₃ and monolayer MoS₂, with two interfaces", "formula": "Mo12Ta12Y28H8N14O55S24", "method": "A stack is periodic, with one perfect trigonal prismatic sheet of 12 formula units between the two faces of a film of the insulator. The film was melted and quenched alone by the learned potential PET-MAD, with every mass set to 25 u, and four hydrogens on each face, which extra anions balance (two H₂O in an oxide). Restraints kept it within 21 Å, the anions apart, and each hydrogen on an anion near its face. That potential, with D3's dispersion, laid the sheet on the film and set the stack's height. Then r²SCAN+rVV10 relaxed its atoms for up to about eight steps at Γ, and r²SCAN at one other k-point lined up the sheet and the film's middle by the potentials at their atoms. The insulator's edges are medians over 6 cells of the glass alone, which PET-MAD quenched and r²SCAN relaxed. They are from PBE0 with 1/ε∞ of exact exchange, in one snapshot of PET-MAD's zero-point and 300 K vibrations. The sheet is cut from the 2H crystal, as r²SCAN+rVV10 relaxes that. Its edges are the free sheet's in HSE06, each moved as spin–orbit coupling moves r²SCAN's. The code is our DFT code, but for the crystal, the spin–orbit shifts and the glass's ε∞, which are VASP's.", "check_against_measurements": {"summary": "This method failed its check, against 20 barriers for holes by photoemission on MoS₂ and WS₂ of one or more layers. A change of insulator was 1.31 eV off (root mean square), where 0.5 was allowed and predicting no change gives 1.28. The values were 1.0 eV off, and the worst, one each of TiO₂ and ZnO, 2.5 eV. Three changes of channel on silica were 0.95 eV off, against 0.57. Six conduction edges by internal photoemission were from 0.4 eV too low to 1.4 eV too high. These figures are from before hydrogen was tethered to the anions in the melt. The channel's gap, which the barrier for electrons subtracts, is unchecked, as are the density, the permittivity and the bonds.", "properties": {}}, "caveats": ["The barriers rest on the dipoles of the film's faces, which the potential and the assumed amount of hydrogen set, and the standard errors leave that out. The potential feels no long-range field, and nothing keeps a film unpolarised. So a stack's barriers are for the film's middle, between faces whose own can differ by 2 eV. An insulator that is grown on a sheet may meet it quite differently, and its screening of the sheet's gap isn't included.", "A stack has a gap if r²SCAN gives it over 0.3 eV at its one k-point. The others are averaged in, and the mean is unsound if they are the majority.", "By our own rule, a cell is partly crystallised if its cations' strongest Bragg peak is over half a perfect crystal's. Glassy ones have 0.15 to 0.4 of it, and some lie between.", "The hybrid's gaps of these glasses can miss those of real films by about 2 eV either way. Silica's is 9.9 eV against a measured 8.9 (Afanas'ev and Stesmans, 2000).", "The quick quench leaves defects in some films, such as molecules of water, or silicon with under four anions."], "this_stack": {"electron_barrier_ev": 2.934, "hole_barrier_ev": -0.102, "r2scan_gap_at_one_k_point_ev": 0.54}, "mean_of_all_stacks": {"electron_barrier_ev": 3.009, "hole_barrier_ev": -0.177, "percent_with_a_gap": 86.667}, "partly_crystallised": false, "strongest_bragg_peak_of_the_cations": 0.349, "closest_pair_across_without_hydrogen": {"atoms": "S–O", "angstrom": 2.86}, "hydrogens_on_no_anion": 0, "oxygens_with_two_or_more_hydrogens": 0, "quench_ps": 15.3, "structure_from_learned_potential": {"lattice_angstrom": [[11.0, 0.0, 0.0], [-5.5, 9.526, 0.0], [0.0, 0.0, 23.628]], "sites_fractional": [["Mo", 0.1864, 0.6962, 0.064], ["S", 0.8524, 0.3647, 0.9993], ["S", 0.8548, 0.3639, 0.1304], ["Mo", 0.3532, 0.0282, 0.0637], ["S", 0.0199, 0.6953, 0.9979], ["S", 0.0209, 0.697, 0.13], ["Mo", 0.1875, 0.1941, 0.0629], ["S", 0.8522, 0.8626, 0.9991], ["S", 0.8558, 0.8631, 0.1301], ["Mo", 0.3522, 0.5269, 0.0649], ["S", 0.0195, 0.1943, 0.9982], ["S", 0.0231, 0.1983, 0.1292], ["Mo", 0.5196, 0.862, 0.0658], ["S", 0.1877, 0.5297, 0.9982], ["S", 0.1851, 0.5294, 0.1296], ["Mo", 0.5213, 0.362, 0.0634], ["S", 0.1874, 0.0275, 0.9973], ["S", 0.1859, 0.0279, 0.1287], ["Mo", 0.6878, 0.6949, 0.0654], ["S", 0.3544, 0.3625, 0.9977], ["S", 0.3535, 0.3591, 0.1286], ["Mo", 0.8548, 0.0294, 0.0653], ["S", 0.5202, 0.694, 0.0009], ["S", 0.5197, 0.6944, 0.1316], ["Mo", 0.6879, 0.197, 0.0649], ["S", 0.3545, 0.8616, 0.9987], ["S", 0.3519, 0.8624, 0.1305], ["Mo", 0.8539, 0.5306, 0.0647], ["S", 0.522, 0.1952, 0.998], ["S", 0.5205, 0.1956, 0.1293], ["Mo", 0.0207, 0.8619, 0.0635], ["S", 0.6881, 0.5306, 0.9986], ["S", 0.6864, 0.5277, 0.1304], ["Mo", 0.0203, 0.3632, 0.0637], ["S", 0.6881, 0.0295, 0.0007], ["S", 0.6881, 0.0303, 0.1313], ["O", 0.2251, 0.1993, 0.4944], ["O", 0.5213, 0.5684, 0.7172], ["Y", 0.3, 0.6717, 0.5765], ["Y", 0.743, 0.2257, 0.5674], ["O", 0.9791, 0.2354, 0.4482], ["O", 0.4288, 0.1637, 0.7044], ["O", 0.9328, 0.0128, 0.3867], ["Y", 0.4387, 0.8934, 0.8225], ["Y", 0.8426, 0.9954, 0.3009], ["Y", 0.1503, 0.1834, 0.4067], ["Y", 0.7416, 0.0644, 0.7289], ["O", 0.6717, 0.624, 0.5277], ["O", 0.7376, 0.8998, 0.6309], ["Y", 0.9544, 0.8986, 0.7775], ["Y", 0.7828, 0.0004, 0.8738], ["O", 0.3183, 0.488, 0.2351], ["O", 0.3369, 0.4614, 0.556], ["O", 0.7625, 0.4455, 0.3439], ["N", 0.0157, 0.931, 0.681], ["Ta", 0.5171, 0.9748, 0.3353], ["N", 0.1807, 0.65, 0.655], ["Ta", 0.8058, 0.0747, 0.4351], ["Y", 0.8644, 0.7926, 0.4741], ["O", 0.9704, 0.9561, 0.5419], ["Y", 0.453, 0.288, 0.3355], ["O", 0.2054, 0.1834, 0.6223], ["N", 0.3415, 0.1613, 0.2466], ["Y", 0.9567, 0.0626, 0.6177], ["Y", 0.0277, 0.7325, 0.6519], ["Y", 0.3818, 0.4227, 0.6405], ["O", 0.4406, 0.7345, 0.4872], ["O", 0.2611, 0.4487, 0.4354], ["Ta", 0.168, 0.3454, 0.2742], ["O", 0.038, 0.1547, 0.2578], ["O", 0.5527, 0.8798, 0.8964], ["O", 0.9541, 0.1796, 0.6965], ["O", 0.1259, 0.5416, 0.5225], ["O", 0.5735, 0.5118, 0.3026], ["O", 0.7385, 0.0767, 0.3622], ["N", 0.1815, 0.6672, 0.4068], ["O", 0.482, 0.8889, 0.7255], ["Ta", 0.2063, 0.0691, 0.6814], ["Y", 0.6188, 0.7966, 0.549], ["Ta", 0.0705, 0.665, 0.4809], ["Y", 0.012, 0.399, 0.6706], ["O", 0.7348, 0.8236, 0.743], ["O", 0.8547, 0.2318, 0.8863], ["N", 0.9497, 0.6723, 0.5479], ["O", 0.6064, 0.907, 0.2819], ["Ta", 0.4079, 0.2217, 0.786], ["O", 0.0542, 0.4104, 0.2994], ["O", 0.2631, 0.3289, 0.335], ["O", 0.1972, 0.7596, 0.8316], ["Ta", 0.6701, 0.7241, 0.6743], ["N", 0.4556, 0.122, 0.8326], ["O", 0.8386, 0.4335, 0.6227], ["Y", 0.6938, 0.3243, 0.4284], ["Y", 0.7181, 0.2806, 0.829], ["Y", 0.5804, 0.6167, 0.8079], ["O", 0.5129, 0.3454, 0.4255], ["O", 0.5514, 0.3803, 0.6075], ["N", 0.7769, 0.7719, 0.2727], ["N", 0.2001, 0.1144, 0.7628], ["O", 0.3441, 0.898, 0.3018], ["N", 0.6766, 0.1225, 0.4748], ["Y", 0.6634, 0.352, 0.6887], ["Ta", 0.7702, 0.6262, 0.3277], ["Y", 0.1318, 0.3457, 0.5181], ["O", 0.4934, 0.6728, 0.6276], ["N", 0.7878, 0.7861, 0.8511], ["O", 0.2386, 0.9453, 0.6291], ["Ta", 0.0365, 0.6096, 0.8026], ["O", 0.749, 0.6896, 0.3946], ["O", 0.8896, 0.5055, 0.8509], ["O", 0.4438, 0.9179, 0.4115], ["O", 0.8016, 0.3046, 0.7433], ["O", 0.6597, 0.1544, 0.6528], ["N", 0.7691, 0.634, 0.6488], ["O", 0.694, 0.3771, 0.5205], ["Ta", 0.7626, 0.5414, 0.5734], ["O", 0.56, 0.1613, 0.3391], ["O", 0.9802, 0.7039, 0.3251], ["O", 0.9295, 0.075, 0.8025], ["O", 0.5975, 0.387, 0.7768], ["N", 0.522, 0.936, 0.5683], ["Y", 0.4485, 0.9801, 0.6531], ["Y", 0.4547, 0.3469, 0.5124], ["N", 0.0791, 0.8389, 0.4528], ["Y", 0.1149, 0.2706, 0.7701], ["O", 0.6679, 0.0558, 0.8132], ["O", 0.9768, 0.6942, 0.7481], ["Y", 0.1821, 0.8718, 0.366], ["O", 0.7425, 0.9049, 0.4749], ["O", 0.4307, 0.6811, 0.8077], ["Ta", 0.4678, 0.971, 0.4967], ["O", 0.9532, 0.2529, 0.5816], ["O", 0.2632, 0.8241, 0.5188], ["N", 0.2195, 0.4091, 0.6961], ["O", 0.4385, 0.6811, 0.353], ["O", 0.26, 0.092, 0.3682], ["O", 0.4211, 0.1102, 0.5141], ["O", 0.9129, 0.5092, 0.4425], ["O", 0.0961, 0.4909, 0.771], ["Y", 0.5178, 0.6668, 0.2705], ["Y", 0.9901, 0.5218, 0.354], ["Y", 0.1814, 0.9883, 0.5313], ["Y", 0.327, 0.6325, 0.7241], ["O", 0.363, 0.3648, 0.8294], ["Ta", 0.3371, 0.6384, 0.4198], ["H", 0.8171, 0.7735, 0.2334], ["H", 0.3777, 0.2122, 0.2092], ["H", 0.2357, 0.1222, 0.2466], ["H", 0.3541, 0.0755, 0.2454], ["H", 0.3451, 0.3479, 0.8695], ["H", 0.5102, 0.7955, 0.9183], ["H", 0.8151, 0.7467, 0.885], ["H", 0.9177, 0.3045, 0.9113]]}, "structure_after_r2scan": {"lattice_angstrom": [[11.0, 0.0, 0.0], [-5.5, 9.526, 0.0], [0.0, 0.0, 23.628]], "sites_fractional": [["Mo", 0.2071, 0.7269, 0.0624], ["S", 0.8732, 0.3942, 0.997], ["S", 0.8747, 0.3937, 0.1289], ["Mo", 0.3737, 0.059, 0.062], ["S", 0.0402, 0.7256, 0.9958], ["S", 0.0405, 0.7273, 0.1286], ["Mo", 0.2072, 0.2257, 0.0614], ["S", 0.8709, 0.8927, 0.9968], ["S", 0.8757, 0.8939, 0.1291], ["Mo", 0.3724, 0.5575, 0.0639], ["S", 0.0395, 0.2257, 0.9962], ["S", 0.0429, 0.2291, 0.1279], ["Mo", 0.5395, 0.8918, 0.0649], ["S", 0.2085, 0.5605, 0.9964], ["S", 0.2055, 0.5603, 0.1286], ["Mo", 0.5411, 0.3928, 0.0619], ["S", 0.2072, 0.0586, 0.9952], ["S", 0.205, 0.0581, 0.1268], ["Mo", 0.7068, 0.7255, 0.0642], ["S", 0.3743, 0.3938, 0.9959], ["S", 0.3739, 0.3895, 0.1281], ["Mo", 0.8739, 0.0601, 0.0635], ["S", 0.5397, 0.7244, 0.9996], ["S", 0.5387, 0.7232, 0.1312], ["Mo", 0.7081, 0.2263, 0.0629], ["S", 0.3757, 0.8926, 0.997], ["S", 0.3717, 0.8934, 0.1296], ["Mo", 0.874, 0.5603, 0.0628], ["S", 0.542, 0.226, 0.9959], ["S", 0.5409, 0.2264, 0.1279], ["Mo", 0.0397, 0.8924, 0.0616], ["S", 0.7079, 0.5615, 0.9966], ["S", 0.7067, 0.5577, 0.1293], ["Mo", 0.0406, 0.3941, 0.0621], ["S", 0.7046, 0.0564, 0.9986], ["S", 0.7082, 0.0607, 0.1302], ["O", 0.2193, 0.1918, 0.4946], ["O", 0.5136, 0.5591, 0.7176], ["Y", 0.2934, 0.6639, 0.5778], ["Y", 0.7332, 0.2116, 0.5682], ["O", 0.9728, 0.2274, 0.4492], ["O", 0.423, 0.1517, 0.7066], ["O", 0.9321, 0.0136, 0.3846], ["Y", 0.4321, 0.888, 0.8215], ["Y", 0.8355, 0.9898, 0.3002], ["Y", 0.1491, 0.1819, 0.4064], ["Y", 0.7359, 0.0574, 0.7291], ["O", 0.6609, 0.6081, 0.5278], ["O", 0.7298, 0.8931, 0.6323], ["Y", 0.951, 0.892, 0.7785], ["Y", 0.7736, 0.9912, 0.8723], ["O", 0.305, 0.4852, 0.2334], ["O", 0.3334, 0.4546, 0.5564], ["O", 0.7536, 0.4385, 0.3444], ["N", 0.0102, 0.9228, 0.6826], ["Ta", 0.5082, 0.9614, 0.3349], ["N", 0.1717, 0.6392, 0.6563], ["Ta", 0.8018, 0.0629, 0.4359], ["Y", 0.8583, 0.7784, 0.4774], ["O", 0.9662, 0.942, 0.5454], ["Y", 0.4525, 0.2808, 0.3361], ["O", 0.1986, 0.1741, 0.6233], ["N", 0.3435, 0.142, 0.2493], ["Y", 0.9509, 0.0531, 0.6187], ["Y", 0.0189, 0.7228, 0.6519], ["Y", 0.3774, 0.415, 0.641], ["O", 0.4362, 0.7302, 0.4876], ["O", 0.2604, 0.4424, 0.4348], ["Ta", 0.1602, 0.336, 0.2735], ["O", 0.0318, 0.1478, 0.2535], ["O", 0.5423, 0.8685, 0.8984], ["O", 0.9482, 0.1717, 0.697], ["O", 0.1243, 0.5339, 0.5221], ["O", 0.5661, 0.5062, 0.3036], ["O", 0.7215, 0.0499, 0.364], ["N", 0.1742, 0.6565, 0.4075], ["O", 0.4751, 0.8791, 0.7264], ["Ta", 0.2006, 0.0595, 0.6819], ["Y", 0.6112, 0.7846, 0.5502], ["Ta", 0.0652, 0.657, 0.4822], ["Y", 0.0064, 0.3895, 0.6686], ["O", 0.7286, 0.8118, 0.7448], ["O", 0.8426, 0.2206, 0.8905], ["N", 0.94, 0.656, 0.5476], ["O", 0.5979, 0.8995, 0.2784], ["Ta", 0.4001, 0.2114, 0.7869], ["O", 0.0435, 0.3902, 0.305], ["O", 0.2607, 0.3199, 0.3318], ["O", 0.1906, 0.7504, 0.8296], ["Ta", 0.6615, 0.7167, 0.6753], ["N", 0.4478, 0.1134, 0.8345], ["O", 0.8293, 0.4233, 0.6239], ["Y", 0.6902, 0.3156, 0.4299], ["Y", 0.7105, 0.2731, 0.8291], ["Y", 0.5782, 0.6073, 0.807], ["O", 0.5087, 0.3359, 0.4255], ["O", 0.5429, 0.3649, 0.6087], ["N", 0.7694, 0.7654, 0.2736], ["N", 0.1937, 0.106, 0.7638], ["O", 0.3346, 0.8882, 0.3011], ["N", 0.6702, 0.1107, 0.4742], ["Y", 0.6553, 0.3405, 0.6895], ["Ta", 0.7631, 0.6204, 0.3298], ["Y", 0.1267, 0.3372, 0.5188], ["O", 0.4835, 0.6656, 0.6294], ["N", 0.7817, 0.7802, 0.8536], ["O", 0.2331, 0.9354, 0.6304], ["Ta", 0.0295, 0.5975, 0.8023], ["O", 0.7415, 0.685, 0.3963], ["O", 0.8873, 0.4947, 0.853], ["O", 0.4299, 0.9088, 0.4113], ["O", 0.7949, 0.2961, 0.7446], ["O", 0.6539, 0.1447, 0.6546], ["N", 0.7596, 0.6285, 0.6472], ["O", 0.6864, 0.3649, 0.5211], ["Ta", 0.7532, 0.5288, 0.5744], ["O", 0.5553, 0.1488, 0.3372], ["O", 0.9719, 0.6972, 0.326], ["O", 0.9208, 0.0664, 0.8025], ["O", 0.5912, 0.3783, 0.7781], ["N", 0.5199, 0.9302, 0.5683], ["Y", 0.4432, 0.9703, 0.6534], ["Y", 0.4499, 0.3383, 0.5126], ["N", 0.0734, 0.8307, 0.454], ["Y", 0.1081, 0.2635, 0.7691], ["O", 0.6602, 0.049, 0.8134], ["O", 0.9654, 0.6786, 0.748], ["Y", 0.1786, 0.8667, 0.3682], ["O", 0.7444, 0.8989, 0.4783], ["O", 0.4307, 0.6752, 0.8103], ["Ta", 0.4623, 0.9617, 0.4965], ["O", 0.9469, 0.2443, 0.5824], ["O", 0.2558, 0.8149, 0.5203], ["N", 0.2139, 0.4004, 0.6958], ["O", 0.4363, 0.6847, 0.3539], ["O", 0.2577, 0.0874, 0.3689], ["O", 0.4168, 0.1016, 0.5144], ["O", 0.906, 0.5026, 0.4425], ["O", 0.0927, 0.4797, 0.7734], ["Y", 0.5088, 0.6592, 0.2723], ["Y", 0.983, 0.5149, 0.3545], ["Y", 0.1784, 0.9815, 0.5318], ["Y", 0.3197, 0.6218, 0.7257], ["O", 0.3574, 0.3582, 0.8282], ["Ta", 0.332, 0.6324, 0.4208], ["H", 0.8153, 0.7694, 0.2355], ["H", 0.3935, 0.1743, 0.2115], ["H", 0.242, 0.1174, 0.2433], ["H", 0.3405, 0.0496, 0.2593], ["H", 0.3353, 0.3423, 0.8681], ["H", 0.5018, 0.7678, 0.898], ["H", 0.8065, 0.7364, 0.8868], ["H", 0.9173, 0.3057, 0.9062]]}, "definitions": "The barrier for holes is the channel's valence edge less the insulator's, and that for electrons is the insulator's conduction edge less the channel's. By our own rule, the glass's valence edge passes over one filled level for every 20 anions, which in oxides usually puts it 0.2 to 0.7 eV under the highest, and with nitrogen can put it further. Its conduction edge passes over up to as many empty levels that are spread over fewer than ten atoms.", "run_times": ["r²SCAN and HSE06 on the channel in our DFT code, 2 runs (3 to 12 atoms): 8 to 30 s each on 16 vCPUs (AMD EPYC, Intel Xeon).", "melt, quench and vibrations of the glass with PET-MAD, 6 runs (95 atoms): 1,697 to 2,143 s each on 4 vCPUs (AMD EPYC).", "r²SCAN relaxation of the glass in our DFT code, 6 runs (95 atoms): 144 to 539 s each on 16 vCPUs (AMD EPYC, Intel Xeon).", "levels of the glass in our DFT code, once with HSE06 and twice with dielectric-dependent PBE0, 6 runs (95 atoms): 181 to 455 s each on 16 vCPUs (AMD EPYC, Intel Xeon).", "melt and quench of the film with PET-MAD, 16 runs (117 atoms): 1,217 to 2,464 s each on 4 vCPUs (AMD EPYC).", "relaxation of the sheet on the film with PET-MAD and D3, 16 runs (153 atoms): 369 to 781 s each on 4 vCPUs (AMD EPYC).", "r²SCAN+rVV10 relaxation of the stack in our DFT code, 15 runs (153 atoms): 61 to 150 s each on 16 vCPUs (AMD EPYC, Intel Xeon).", "r²SCAN+rVV10 relaxation of the stack in our DFT code, with no result as it stopped with an error, 2 runs: 111 to 113 s each on 16 vCPUs (AMD EPYC)."]}